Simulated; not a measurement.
{"material": "amorphous La₀.₉Mg₀.₁O₁.₄₅ on GaN", "family": "amorphous insulators on GaN and silicon carbide", "design": {"channel": "GaN", "host": "La", "guest": "Mg", "share": 0.1, "nitrogen": 0}, "what": "one cell of amorphous La₀.₉Mg₀.₁O₁.₄₅", "formula": "La34Mg4O55", "method": "Quenched from the melt with the learned potential PET-MAD, which also gave the vibrations, and relaxed with its cell in r²SCAN (our DFT code). The gap with vibrations is from one snapshot, so its difference from the gap at rest is noisy. A gap is at Γ. It passes over one filled level for every 20 anions, and up to as many empty ones that are spread over fewer than ten atoms. The optical permittivity is from r²SCAN in VASP.", "check_against_measurements": {"summary": "Barriers for holes were compared with 18 photoemission values from three groups, mostly of simple oxides on GaN. A change of insulator within one group's values was 0.63 eV off, against 1.03 eV for predicting no change, but among the metal oxides alone it was hardly better than predicting no change. Barriers for electrons failed the same check (1.6 eV off, no better than no change), and oxynitrides, the interface's own dipole and the other properties are unchecked.", "properties": {"barrier for holes": {"bar": "missed, with an error in a change of 0.63 eV, where 0.5 was allowed and predicting no change gives 1.03", "least_change_taken_as_resolved": "0.65 eV"}}, "failed": {"barrier for electrons": "an error in a change of 1.63 eV, against a bar of 0.50 and 1.60 for predicting no change"}}, "known_limit": "Against 12 measured cases on GaN and SiC, ten of this method's conduction edges were within about 0.8 eV, as often high as low. MgO's was about 3 eV too low, and that of an oxide of Al and Ti 1.5 eV too high. So a change in the barrier for electrons between insulators was no better than predicting none.", "caveats": ["By our own rule, a cell is partly crystallised if its cations' strongest Bragg peak is over half a perfect crystal's. Glassy ones have 0.15 to 0.4 of it, and some lie between.", "The hybrid's gaps of these glasses can miss those of real films by about 2 eV either way. Silica's is 9.9 eV against a measured 8.9 (Afanas'ev and Stesmans, 2000), and MgO's barriers on GaN are 2.3 eV for holes and 0.1 for electrons, against a measured 1.2 and 2.8 (Supardan and colleagues, 2019)."], "quench_ps": 13.8, "partly_crystallised": false, "density_g_cm3": 5.736, "optical_permittivity_zz": 4.032, "gap_ev": {"r2scan": 3.726, "hse06": 4.706, "dielectric_dependent_pbe0": 5.423, "dielectric_dependent_pbe0_with_vibrations": 5.226}, "cations": {"La": {"anions_around": 6.029, "median_bond_angstrom": 2.443}, "Mg": {"anions_around": 4.0, "median_bond_angstrom": 1.98}}, "largest_force_left_ev_angstrom": 0.023, "structure_from_learned_potential": {"lattice_angstrom": [[11.747, 0.0, 0.0], [0.0, 11.747, 0.0], [0.0, 0.0, 11.747]], "sites_fractional": [["O", 0.726, 0.6644, 0.6987], ["O", 0.0403, 0.3188, 0.3906], ["La", 0.4025, 0.8046, 0.0754], ["La", 0.6005, 0.6794, 0.8632], ["La", 0.5666, 0.3362, 0.7693], ["La", 0.2292, 0.6846, 0.4059], ["Mg", 0.72, 0.8259, 0.6689], ["O", 0.2127, 0.4102, 0.0654], ["La", 0.7407, 0.6147, 0.4921], ["O", 0.4092, 0.5394, 0.1327], ["O", 0.9142, 0.5286, 0.0948], ["La", 0.1978, 0.3193, 0.7177], ["La", 0.9628, 0.4821, 0.2727], ["La", 0.2576, 0.0184, 0.2282], ["O", 0.3373, 0.9319, 0.5338], ["O", 0.5291, 0.1401, 0.7782], ["O", 0.6354, 0.4023, 0.1814], ["La", 0.9142, 0.83, 0.3482], ["O", 0.4956, 0.5289, 0.7764], ["La", 0.4362, 0.3221, 0.1609], ["La", 0.9389, 0.157, 0.3135], ["O", 0.0743, 0.08, 0.1961], ["O", 0.5574, 0.0513, 0.4906], ["Mg", 0.4768, 0.0935, 0.3537], ["O", 0.4439, 0.4043, 0.3657], ["O", 0.5032, 0.9741, 0.0093], ["O", 0.955, 0.0019, 0.4529], ["La", 0.1118, 0.2374, 0.0536], ["O", 0.162, 0.5327, 0.2993], ["O", 0.5553, 0.6481, 0.4144], ["O", 0.9721, 0.3383, 0.9422], ["O", 0.2096, 0.1844, 0.5676], ["O", 0.5947, 0.7202, 0.0885], ["O", 0.9974, 0.3365, 0.7035], ["La", 0.6436, 0.3306, 0.3828], ["La", 0.8294, 0.508, 0.767], ["La", 0.9038, 0.9842, 0.0707], ["La", 0.7887, 0.3548, 0.0389], ["O", 0.7947, 0.215, 0.457], ["O", 0.5691, 0.8462, 0.7422], ["O", 0.8106, 0.9908, 0.2544], ["La", 0.654, 0.0013, 0.8615], ["O", 0.7578, 0.3188, 0.822], ["La", 0.241, 0.3286, 0.4199], ["La", 0.3621, 0.8135, 0.719], ["O", 0.3217, 0.003, 0.7738], ["O", 0.0082, 0.0875, 0.951], ["O", 0.226, 0.4873, 0.5467], ["O", 0.3725, 0.6992, 0.5543], ["O", 0.4752, 0.9423, 0.2755], ["O", 0.2019, 0.5083, 0.8029], ["La", 0.9171, 0.1883, 0.8089], ["La", 0.0953, 0.631, 0.6601], ["O", 0.4581, 0.3274, 0.9518], ["O", 0.4048, 0.718, 0.9016], ["O", 0.2068, 0.1953, 0.8752], ["O", 0.5669, 0.1818, 0.2495], ["O", 0.1593, 0.8213, 0.7108], ["O", 0.2291, 0.9176, 0.039], ["Mg", 0.2459, 0.5425, 0.1605], ["O", 0.8046, 0.6734, 0.2854], ["La", 0.8066, 0.6957, 0.0794], ["O", 0.2566, 0.7991, 0.2463], ["O", 0.0379, 0.0562, 0.7123], ["La", 0.0647, 0.5249, 0.9598], ["La", 0.3987, 0.1114, 0.6124], ["O", 0.7451, 0.1179, 0.0157], ["Mg", 0.143, 0.7887, 0.1187], ["O", 0.9792, 0.6213, 0.8146], ["O", 0.3105, 0.1687, 0.1096], ["O", 0.725, 0.8327, 0.4997], ["La", 0.1421, 0.972, 0.8555], ["O", 0.801, 0.4506, 0.3846], ["La", 0.6307, 0.0198, 0.1596], ["O", 0.9801, 0.8094, 0.1508], ["La", 0.3563, 0.5162, 0.9253], ["O", 0.1976, 0.6519, 0.0459], ["O", 0.641, 0.4373, 0.568], ["O", 0.7748, 0.9849, 0.7075], ["O", 0.7369, 0.5518, 0.9392], ["La", 0.3857, 0.128, 0.9279], ["La", 0.7573, 0.0345, 0.5232], ["La", 0.1214, 0.976, 0.562], ["La", 0.5749, 0.5821, 0.2281], ["O", 0.7737, 0.8674, 0.976], ["La", 0.5033, 0.8428, 0.4523], ["O", 0.0707, 0.7699, 0.4691], ["O", 0.3288, 0.1576, 0.3561], ["O", 0.4006, 0.3188, 0.6443], ["O", 0.9201, 0.2997, 0.1787], ["La", 0.9142, 0.3587, 0.533], ["O", 0.9227, 0.552, 0.5785], ["La", 0.4444, 0.5096, 0.5605]]}, "structure_after_r2scan": {"lattice_angstrom": [[11.664, 0.009, -0.343], [0.009, 11.653, -0.198], [-0.343, -0.198, 12.154]], "sites_fractional": [["O", 0.7278, 0.6725, 0.6938], ["O", 0.0691, 0.3035, 0.3721], ["La", 0.3968, 0.8087, 0.0598], ["La", 0.606, 0.6856, 0.8566], ["La", 0.5495, 0.3342, 0.7861], ["La", 0.248, 0.7202, 0.4066], ["Mg", 0.7221, 0.8373, 0.6734], ["O", 0.1577, 0.412, 0.1172], ["La", 0.7638, 0.6291, 0.4907], ["O", 0.4015, 0.5274, 0.1342], ["O", 0.9084, 0.5239, 0.0993], ["La", 0.1529, 0.283, 0.7264], ["La", 0.0026, 0.4607, 0.2574], ["La", 0.2663, 0.0205, 0.2279], ["O", 0.3579, 0.9012, 0.5266], ["O", 0.5134, 0.139, 0.7877], ["O", 0.6387, 0.4232, 0.1828], ["La", 0.9119, 0.8392, 0.336], ["O", 0.4995, 0.5287, 0.7725], ["La", 0.4393, 0.3304, 0.1709], ["La", 0.9433, 0.153, 0.3079], ["O", 0.0742, 0.0674, 0.1919], ["O", 0.5744, 0.0644, 0.4962], ["Mg", 0.4948, 0.112, 0.3597], ["O", 0.4599, 0.4067, 0.3691], ["O", 0.4984, 0.9763, 0.0083], ["O", 0.9496, 0.0097, 0.4527], ["La", 0.1008, 0.2251, 0.0584], ["O", 0.178, 0.5609, 0.3135], ["O", 0.5442, 0.662, 0.4285], ["O", 0.9657, 0.3304, 0.9422], ["O", 0.2182, 0.1665, 0.5754], ["O", 0.5801, 0.7085, 0.0817], ["O", 0.9512, 0.3254, 0.6997], ["La", 0.6727, 0.3487, 0.3725], ["La", 0.8227, 0.5033, 0.7534], ["La", 0.9006, 0.9714, 0.0601], ["La", 0.7851, 0.3622, 0.0364], ["O", 0.8122, 0.2244, 0.4475], ["O", 0.5669, 0.8498, 0.7343], ["O", 0.8164, 0.9892, 0.2362], ["La", 0.6422, 0.9989, 0.8651], ["O", 0.739, 0.3164, 0.833], ["La", 0.2612, 0.3165, 0.4488], ["La", 0.3592, 0.8081, 0.7061], ["O", 0.3111, 0.002, 0.7632], ["O", 0.9934, 0.0718, 0.9417], ["O", 0.1478, 0.4178, 0.5813], ["O", 0.316, 0.6451, 0.582], ["O", 0.4911, 0.9579, 0.2765], ["O", 0.1986, 0.4747, 0.8243], ["La", 0.8899, 0.1801, 0.8121], ["La", 0.113, 0.6074, 0.6752], ["O", 0.4472, 0.3311, 0.9545], ["O", 0.4005, 0.7212, 0.8875], ["O", 0.194, 0.1818, 0.8902], ["O", 0.5784, 0.1949, 0.2546], ["O", 0.1513, 0.8205, 0.7009], ["O", 0.2189, 0.9153, 0.0273], ["Mg", 0.2437, 0.5503, 0.1704], ["O", 0.7653, 0.7018, 0.2835], ["La", 0.795, 0.6885, 0.0851], ["O", 0.2725, 0.8076, 0.2311], ["O", 0.0358, 0.0786, 0.7058], ["La", 0.0555, 0.5174, 0.9648], ["La", 0.4084, 0.1025, 0.6142], ["O", 0.7398, 0.1064, 0.0127], ["Mg", 0.1425, 0.7887, 0.113], ["O", 0.9832, 0.6037, 0.8131], ["O", 0.3154, 0.1715, 0.116], ["O", 0.736, 0.8516, 0.5108], ["La", 0.1348, 0.9685, 0.847], ["O", 0.8369, 0.4688, 0.3757], ["La", 0.6311, 0.0297, 0.1579], ["O", 0.9766, 0.7986, 0.1457], ["La", 0.3587, 0.5242, 0.9271], ["O", 0.203, 0.6473, 0.0431], ["O", 0.6727, 0.4619, 0.5504], ["O", 0.7732, 0.0015, 0.7231], ["O", 0.7394, 0.5535, 0.9283], ["La", 0.3771, 0.1292, 0.9331], ["La", 0.7792, 0.0556, 0.5405], ["La", 0.1191, 0.978, 0.5641], ["La", 0.5682, 0.5988, 0.2359], ["O", 0.758, 0.8481, 0.9654], ["La", 0.534, 0.863, 0.4421], ["O", 0.0836, 0.8079, 0.4382], ["O", 0.3365, 0.1474, 0.3723], ["O", 0.424, 0.315, 0.6132], ["O", 0.9171, 0.2855, 0.1696], ["La", 0.9526, 0.3767, 0.5188], ["O", 0.9334, 0.5667, 0.5842], ["La", 0.4761, 0.512, 0.5576]]}, "run_times": ["r²SCAN and HSE06 on the channel's crystal in our DFT code (4 atoms): 11 s on 16 vCPUs (Intel Xeon).", "melt, quench and vibrations of the glass with PET-MAD, 6 runs (93 atoms): 1,306 to 1,490 s each on 4 vCPUs (AMD EPYC, Intel Xeon).", "r²SCAN relaxation of the glass in our DFT code, 6 runs (93 atoms): 139 to 777 s each on 16 vCPUs (AMD EPYC).", "levels of the glass in our DFT code, once with HSE06 and twice with dielectric-dependent PBE0, 6 runs (93 atoms): 249 to 1,548 s each on 16 vCPUs (AMD EPYC, Intel Xeon).", "melt and quench of the insulator on the channel with PET-MAD, 10 runs (275 atoms): 1,322 to 2,074 s each on 16 vCPUs (AMD EPYC).", "r²SCAN relaxation of the stack in our DFT code, 10 runs (365 atoms): 658 to 1,052 s each on 16 vCPUs (AMD EPYC, Intel Xeon)."]}